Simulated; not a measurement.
{"step": "SiHN(CH3)2* → SiN(CH3)2* + H*", "face": "NiSi(010)", "about": "Part of a network of reactions for the thermal atomic layer deposition of NiSi on itself. The slab was cut from the crystal at rev-vdW-DF2's lattice (a = 5.156, b = 3.364, c = 5.600 Å), and is 6.7 Å thick, with its lowest 40% of atoms held and Ni and Si outermost. In rev-vdW-DF2 its surface energy is 16% above that of the lowest face that was tried, (111), at chemical potentials midway between those of the film's equilibria with its two neighbouring solids. In rev-vdW-DF2's tests of this slab with Cl, CO and an adatom, a finer k-mesh than the energies' moved an energy of adsorption by up to 0.01 eV (0.9%), a wider cell (where the site was the same) by 0.05 eV (3.9%), and more held layers by 0.03 eV (2.3%), where the percentages are of those energies' mean size. Large adsorbates in the wide cell also shift the top atoms sideways, by up to 0.5 Å, which those tests don't cover. ", "method": "Plane-wave PAW DFT in our DFT code. rev-vdW-DF2 made the structures and vibrations, from starts that learned potentials proposed, and r²SCAN+rVV10, optB88-vdW and RPBE are single points on those structures. optB88-vdW is close kin to rev-vdW-DF2, so their agreement shows little, and RPBE has no dispersion, so it binds large fragments too weakly. A star marks what is adsorbed. Each fragment is alone in its cell on a clean face, where a film that grows is crowded and rough. Energies are electronic, with no zero-point energy unless they say so. The slab is Ni40Si40, with its lowest 32 atoms held, in a cell of 1.16 nm² by 25 Å, with a dipole correction. Its k-mesh is 2×2 shifted for structures and 3×3 shifted for energies, which are extrapolated from a Gaussian smearing of 0.2 eV. Each energy had a search for lower electronic states. rev-vdW-DF2's also tested for a magnet, and the other methods have spin only where it found one. Wavenumbers are with the slab held still, so by the reduced mass the stretch of a bond to one of its atoms is too low, by up to about half where that atom is much the lighter. Reactants and products are each at their lowest found, and apart, from runs that aren't among those timed here. Atoms count as bonded within 1.22 times the sum of their covalent radii plus 0.1 Å, and hollows of different stacking aren't told apart.", "search": "The learned potential PET-MAD began 18 scans and 40 guesses with the bonds half made, and refined the lowest, which it also tried at 24 other places. Another learned potential climbed from 32 copies of the lowest tops. DFT tried 3 of the lowest paths, and a lower one may exist. Moves between sites and conformers are taken to be faster than the step. One calculator jumped between all these structures, which is the likely cause of any warning on its trajectory's energy.", "known_errors": ["Against 15 barriers of small molecules on Ru, Rh, Ir and NiAl, derived from measurements (three are those of functionals that match molecular beams, one of them RPBE), the mean absolute error was 0.41 eV (46% of the mean size) in rev-vdW-DF2, 0.50 (55%) in r²SCAN+rVV10, 0.35 (39%) in optB88-vdW and 0.16 (18%) in RPBE. On average rev-vdW-DF2 put the 7 from the gas 0.56 eV (77%) too low, the 5 splittings on the surface 0.29 eV (31%) too low and the 3 recombinations 0.28 eV (22%) too high. In rev-vdW-DF2, 29 differences between them of over 0.2 eV (0.87 on average) were 58% off, and 86% had the right sign. So rev-vdW-DF2 missed our pass mark (0.2 eV and 25%, with differences under 50% off and 85% right in sign). RPBE met it. Trends between faces are barely tested. No measured case had a halogen, a precursor or a large ligand, or was on Mo or a silicide.", "A random 162 steps were searched again on PET-MAD alone, about three times as hard and from another seed. In rev-vdW-DF2 its top was over 0.1 eV lower (about 14% of a typical barrier) in 24, and that much higher in 11. Only 10 of the lower ones were converged saddles that lead to the products, and those were at most 0.5 eV lower.", "As a test of the program alone, VASP made r²SCAN+rVV10 single points on the same structures for 1099 steps of smaller fragments without spin. Its barriers differed from our DFT code's by a mean 0.004 eV (0.6% of their mean size), and by at most 0.03."], "outcome": "The top is a saddle that was converged on DFT's forces, with a negative curvature along its mode. DFT relaxations from its two sides gave the structures before and after it. Those could stop at 0.05 eV/Å, so either may be a shelf and no true minimum.", "top_above_the_reactants_eV": {"rev-vdW-DF2": 0.76, "r²SCAN+rVV10": 0.92, "optB88-vdW": 0.79, "RPBE": 0.35, "range": "0.57 eV, 81% of their mean size (0.16 eV without RPBE)"}, "reaction_energy_eV": {"rev-vdW-DF2": -0.02, "r²SCAN+rVV10": -0.06, "optB88-vdW": 0.01, "RPBE": 0.03, "range": "0.09 eV, of values near zero (0.07 eV without RPBE)", "signs": "too near zero to tell"}, "rates": {"about": "By transition-state theory, at kT/h over the highest in free energy of the top and the two sides, with no tunnelling, diffusion or count of equivalent paths. Where two fragments meet, a constant is per site, and is to be multiplied by both coverages. The adsorbate's atoms vibrate harmonically on a rigid slab, with imaginary modes and those under 50 cm⁻¹ raised to that, which understates the entropy of what is loosely bound.", "°C": [200, 300, 400], "forward": {"rev-vdW-DF2_zero_point_change_to_the_top_eV": -0.09, "rev-vdW-DF2_prefactor_over_the_top_at_300_°C_per_s": "4.2e+14", "log10_rate_constant_per_s": {"rev-vdW-DF2": [7.3, 8.7, 9.7], "r²SCAN+rVV10": [5.6, 7.3, 8.5], "optB88-vdW": [7.0, 8.5, 9.5], "RPBE": [11.7, 12.3, 12.7], "range": [6.1, 5.0, 4.2], "range_without_RPBE": [1.7, 1.4, 1.2]}}, "backward": {"rev-vdW-DF2_zero_point_change_to_the_top_eV": -0.07, "rev-vdW-DF2_prefactor_over_the_top_at_300_°C_per_s": "3.1e+14", "log10_rate_constant_per_s": {"rev-vdW-DF2": [6.7, 8.2, 9.2], "r²SCAN+rVV10": [4.6, 6.4, 7.7], "optB88-vdW": [6.8, 8.2, 9.2], "RPBE": [11.7, 12.3, 12.7], "range": [7.1, 5.9, 5.0], "range_without_RPBE": [2.2, 1.8, 1.5]}}}, "in_rev-vdW-DF2": {"apart": {"SiHN(CH3)2*": "N to 1 Si; Si to 1 Ni and 2 Si", "SiN(CH3)2*": "N to 1 Si; Si to 1 Ni and 2 Si", "H*": "H to 1 Si"}, "along_the_path": {"before": {"eV_against_the_top_on_the_structures_mesh": -0.14, "parting_Si10–H11_Å": 1.73, "bonded": "Si to 2 Ni and 2 Si; H to 1 Ni"}, "top": {"eV_against_the_top_on_the_structures_mesh": 0.0, "parting_Si10–H11_Å": 2.48, "bonded": "Si to 2 Ni and 2 Si; H to 1 Ni"}, "after": {"eV_against_the_top_on_the_structures_mesh": -0.2, "parting_Si10–H11_Å": 3.27, "bonded": "Si to 2 Ni and 2 Si; H to 2 Ni"}}, "at_the_top": {"bonds_to_the_slab_Å": {"Si10–Ni(s)": [2.25, 2.58], "Si10–Si(s)": [2.42, 2.55], "H11–Ni(s)": [1.5]}, "own_bonds_Å": {"C1–N5": 1.46, "N5–C6": 1.46, "N5–Si10": 1.72}, "bader_charge_e": 0.21, "bader_charges_e": {"C1": 0.35, "N5": -1.45, "C6": 0.34, "Si10": 1.06}, "work_function_eV": {"clean": 5.01, "with_it": 4.32}, "d_band_centre_of_the_bonded_atoms_when_clean_eV": -1.77, "largest_move_of_a_slab_atom_Å": 0.22, "wavenumbers_cm-1": "349i 51 59 63 129 168 199 201 211 279 347 365 379 671 975 1049 1074 1120 1157 1268 1394 1418 1420 1432 1444 1466 1811 2891 2894 2935 2943 3000 3018", "structure_Å": "C1 0.00 0.00 3.86; H2 -0.26 -0.64 4.72; H3 0.78 -0.51 3.28; H4 0.42 0.95 4.26; N5 -1.17 0.25 3.04; C6 -2.26 0.93 3.74; H7 -2.58 0.33 4.61; H8 -3.12 1.06 3.07; H9 -1.94 1.92 4.10; Si10 -1.20 0.07 1.33; H11 0.28 -1.90 1.48; Si(s) -1.46 2.24 0.02; Si(s) -3.26 -0.24 0.10; Ni(s) 0.10 -1.30 0.12; Ni(s) 0.67 1.24 -0.01"}}, "run_times": ["a search for a fragment's poses with the learned potential PET-MAD (91 atoms): 393 s on 16 vCPUs (AMD EPYC).", "a search for a step's saddles with the learned potential PET-MAD (91 atoms): 1,344 s on 16 vCPUs (AMD EPYC).", "rev-vdW-DF2 search for a saddle and its ends in our DFT code, with the learned potential PET-MAD choosing the steps, 2 runs (91 atoms): 665 to 2,222 s each on 16 vCPUs (AMD EPYC, Intel Xeon).", "rev-vdW-DF2 relaxation of a slab in our DFT code (80 atoms): 40 s on 16 vCPUs (Intel Xeon).", "rev-vdW-DF2 single point on a slab in our DFT code, with a search for lower electronic states, 3 runs (80 to 91 atoms): 38 to 561 s each on 16 vCPUs (Intel Xeon).", "r²SCAN+rVV10 single point on a slab in our DFT code, with a search for lower electronic states, 2 runs (80 to 91 atoms): 190 to 477 s each on 16 vCPUs (AMD EPYC, Intel Xeon).", "optB88-vdW single point on a slab in our DFT code, with a search for lower electronic states, 2 runs (80 to 91 atoms): 35 to 73 s each on 16 vCPUs (AMD EPYC, Intel Xeon).", "RPBE single point on a slab in our DFT code, with a search for lower electronic states, 2 runs (80 to 91 atoms): 28 to 63 s each on 16 vCPUs (AMD EPYC).", "searches for saddles and their ends with a learned potential, and not DFT (91 atoms): 22 s on one shared H100.", "rev-vdW-DF2 force constants of an adsorbate by finite differences in our DFT code, 2 runs (91 atoms): 648 to 1,127 s each on 16 vCPUs (Intel Xeon)."]}